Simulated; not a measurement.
{"formula": "Tl2RuOF5", "space_group": "I4mm", "property": "magnetic ground state among collinear orders", "method": {"name": "r²SCAN", "program": "dft", "known_error": "On insulators without a U in our tests, it told rightly whether a magnet has a net moment or is an antiferromagnet in 124 of 135, missed measured ordered moments by 0.4 μB on average, and gave an order to 9 of 22 that really have none. Its competing phases and elements may have used any of our builds. Put on one zero, their energies agreed within 0.13 meV per atom in nine of ten, but about one magnetic run in fifty ended in another state."}, "notes": ["The moments are spins alone, and a site's is that within a sphere whose radius is about 0.4 of its atom's shortest bond. That holds only a third to three quarters of a 4d or 5d ion's spin.", "A label such as F1 counts that element's sites, in the structure's order.", "The values with spin–orbit coupling rest on a further run, with no atom moved and the spins started along c. All the others leave it out.", "The magnetic orders were compared without spin–orbit coupling, which is strong on Ru, and can change which is lowest."], "caution": "Some of these results are doubtful; see the notes after them.", "structure": {"cell": {"a": 5.86, "c": 9.12}, "sites": [["Tl", "4b", 0, 0.5, 0], ["Ru", "2a", 0, 0, 0.2453], ["O", "2a", 0, 0, 0.051], ["F", "2a", 0, 0, 0.4662], ["F", "8c", 0.2303, 0.2303, 0.256]], "relaxed_in": "r²SCAN", "starting_structure": "a calculated one from the Alexandria database"}, "values": {"magnetic_order": "antiferromagnetic", "kind_of_order_is_decided_in_this_method": true, "net_moment_μB_per_formula_unit": 0.0, "site_moments_μB": {"Ru": [1.32, -1.32], "O": [0.49, -0.49], "F1": [0.05, -0.05], "F2": [0.07, -0.07]}, "with_spin_orbit": {"sizes_of_spin_moments_μB": {"Ru": 1.32, "O": 0.49}}, "without_it_on_the_same_k_points": {"sizes_of_spin_moments_μB": {"Ru": 1.32, "O": 0.49}}, "list_of_orders": [{"order": "the ground state's order (spins opposed in all of the Ru–Ru pairs at 5.88 Å and half at 6.16 Å)", "energy_meV_per_magnetic_atom": -13.8}, {"order": "spins opposed in half of the Ru–Ru pairs at 5.88 Å and half at 6.16 Å", "energy_meV_per_magnetic_atom": -7.7}, {"order": "spins opposed in none of the Ru–Ru pairs at 5.88 Å and all at 6.16 Å", "energy_meV_per_magnetic_atom": -3.0}, {"order": "parallel spins", "energy_meV_per_magnetic_atom": 0}]}, "ground_state": {"method": "r²SCAN", "program": "dft", "energy_above_hull_meV_per_atom": 29}, "notes_on_the_results": {"notes": ["By their coarse meshes of k-points, the list's energies can be several meV off.", "Spins are opposed in all of the Ru–Ru pairs at 5.86 Å and in half at 6.16 Å. The spins form alternating (110) layers, 4.1 Å apart.", "This is the lowest state found from five collinear starts. The list's distances and energies, per Ru, are from rougher runs with fewer k-points, on the structure relaxed from parallel spins. With the two compared states relaxed and with the full k-points, this state lies 14.1 meV per Ru below parallel spins. The list leaves out the state without moments, which lies at +899.", "Without a U, the gap in r²SCAN of a compound with moments on an open d shell can be several times too narrow."]}}